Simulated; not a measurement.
{"fragment": "Al(N(CH3)2)F2", "formula": "AlC2H6NF2", "face": "D0₂₃-ZrAl₃(110)", "about": "Part of a network of reactions for the thermal atomic layer deposition of ZrAl3 on itself. The slab was cut from the crystal at rev-vdW-DF2's lattice (a = 4.007, c = 17.296 Å), and is 8.6 Å thick, with its lowest 57% of atoms held and Al outermost. In rev-vdW-DF2 it had the lowest surface energy of 26 endings of 5 low-index faces that aren't polar, each in its smallest cell, at chemical potentials midway between those of the film's equilibria with its two neighbouring solids. In rev-vdW-DF2's tests of this slab with Cl, CO and an adatom, a finer k-mesh than the energies' moved an energy of adsorption by up to 0.03 eV (1.9%), a wider cell (where the site was the same) by 0.01 eV (0.7%), and more held layers by 0.05 eV (3.6%), where the percentages are of those energies' mean size. The film is taken to be this form of the crystal, though it may grow in another, or be amorphous.", "method": "Plane-wave PAW DFT. rev-vdW-DF2 made the structures and vibrations, from starts that learned potentials proposed, and r²SCAN+rVV10, optB88-vdW and RPBE are single points on those structures. optB88-vdW is close kin to rev-vdW-DF2, so their agreement shows little, and RPBE has no dispersion, so it binds large fragments too weakly. A star marks what is adsorbed. Each fragment is alone in its cell on a clean face, where a film that grows is crowded and rough. Energies are electronic, with no zero-point energy unless they say so. The slab is Al66Zr18, with its lowest 48 atoms held, in a cell of 1.47 nm² by 25 Å, with a dipole correction. Its k-mesh is 2×2 shifted for structures and 3×3 shifted for energies, which are extrapolated from a Gaussian smearing of 0.2 eV. Each energy had a search for lower electronic states. rev-vdW-DF2's also tested for a magnet, and the other methods have spin only where it found one. Free molecules and solids were relaxed in rev-vdW-DF2 too, in cells and meshes of their own, and each method has one cutoff for them and the slab. Atoms count as bonded within 1.22 times the sum of their covalent radii plus 0.1 Å, and hollows of different stacking aren't told apart. Wavenumbers are with the slab held still, so by the reduced mass the stretch of a bond to one of its atoms is too low, by up to about half where that atom is much the lighter.", "search": "The learned potential PET-MAD relaxed 112 starts, which were made by docking it at random sites. It then tried 96 changes to the lowest. Another learned potential relaxed 144 more starts. DFT relaxed 5 of the proposed structures.", "known_errors": ["Against 9 binding energies of H, O and small molecules on Ru, Rh and Ir, derived from measurements, the mean absolute error was 0.33 eV (29% of the mean size) in rev-vdW-DF2, 0.49 (43%) in r²SCAN+rVV10, 0.33 (29%) in optB88-vdW and 0.29 (25%) in RPBE. In rev-vdW-DF2, all of them were too strong. RPBE's error is mostly that of NH₃ and two alkanes, which it binds too weakly or not at all. In rev-vdW-DF2, 7 differences between them of over 0.2 eV (0.61 on average) were 25% off, and 100% had the right sign. So rev-vdW-DF2 missed our pass mark (0.2 eV and 25%, with differences under 50% off and 85% right in sign). Trends between faces are barely tested. No measured case had a halogen, a precursor or a large ligand, or was on Mo or a compound.", "In all 26 whole reactions that were checked against tabulated enthalpies (of metal halides, carbonyls and RuO₄), all four methods put the way from the gaseous precursor to the film too far uphill, by a mean 1.6 to 1.9 eV a molecule (47% to 57% of the mean size). Their spread doesn't show this error, and how it's shared among the steps is unknown.", "A random 75 early fragments were searched again, about three times as hard and from another seed. In rev-vdW-DF2 that found a state over 0.1 eV lower (3% of a mean formation energy) in 6 of them, by at most 0.8 eV. The larger ones among them had had about 50 to 65 starts on PET-MAD, where later ones have 112."], "first_starts_that_became_something_else_on_PET-MAD": {"Al(N(CH3)2)F* + F*": 1}, "adsorption_energy_eV": {"reaction": "Al(N(CH3)2)F2(g) → Al(N(CH3)2)F2*", "rev-vdW-DF2": -2.66, "r²SCAN+rVV10": -2.92, "optB88-vdW": -2.69, "RPBE": -1.68, "range": "1.24 eV, 50% of their mean size (0.26 eV without RPBE)", "signs": "agree"}, "formation_energy_eV": {"reaction": "Al(solid) + 2 CH4(g) + NH3(g) + 2 HF(g) → Al(N(CH3)2)F2* + 3.5 H2(g)", "rev-vdW-DF2": -3.65, "r²SCAN+rVV10": -3.71, "optB88-vdW": -4.02, "RPBE": -2.07, "range": "1.95 eV, 58% of their mean size (0.37 eV without RPBE)", "signs": "agree"}, "desorption": {"about": "Whole, by detailed balance with an ideal gas, assuming that every collision sticks with no barrier, on 15 sites a nm². It may react sooner. The adsorbate's atoms vibrate harmonically on a rigid slab, with imaginary modes and those under 50 cm⁻¹ raised to that, which understates the entropy of what is loosely bound.", "°C": [200, 300, 400], "rev-vdW-DF2_zero_point_change_on_adsorbing_eV": 0.02, "free_energy_of_adsorption_at_10_Pa_eV": {"rev-vdW-DF2": [-1.24, -0.96, -0.67], "r²SCAN+rVV10": [-1.5, -1.21, -0.93], "optB88-vdW": [-1.27, -0.98, -0.7], "RPBE": [-0.25, 0.03, 0.31]}, "log10_rate_constant_per_s": {"rev-vdW-DF2": [-9.3, -4.6, -1.2], "r²SCAN+rVV10": [-12.1, -6.8, -3.1], "optB88-vdW": [-9.6, -4.8, -1.4], "RPBE": [1.2, 4.1, 6.2], "range": [13.3, 10.9, 9.3], "range_without_RPBE": [2.8, 2.2, 1.9]}}, "in_rev-vdW-DF2": {"bonded": "Al to 4 Al and 1 Zr; N to 1 Al; F to 1 Al", "bonds_to_the_slab_Å": {"Al1–Al(s)": [2.84, 2.87, 3.11, 3.17], "Al1–Zr(s)": [2.9], "N6–Al(s)": [2.01], "F11–Al(s)": [1.9]}, "own_bonds_Å": {"Al1–N6": 1.97, "C2–N6": 1.48, "N6–C7": 1.48, "Al1–F11": 1.86, "Al1–F12": 1.69}, "bader_charge_e": -1.08, "bader_charges_e": {"Al1": 1.65, "C2": 0.29, "N6": -1.51, "C7": 0.29, "F11": -0.97, "F12": -0.89}, "work_function_eV": {"clean": 4.21, "with_it": 4.25}, "d_band_centre_of_the_bonded_atoms_when_clean_eV": 1.24, "largest_move_of_a_slab_atom_Å": 0.22, "wavenumbers_cm-1": "74 83 88 119 151 174 185 201 213 241 266 279 313 360 443 471 505 744 881 1021 1077 1091 1140 1206 1387 1414 1418 1436 1437 1453 2894 2902 2954 2963 2984 2996", "poses_and_their_eV_above_it_on_the_structures_mesh": [["Al to 4 Al and 1 Zr; N to 1 Al; F to 1 Al", 0.0], ["Al to 2 Al and 1 Zr; N to 1 Al; F to 1 Al", 0.02], ["Al to 4 Al and 1 Zr; N to 1 Al; F to 1 Al", 0.03], ["Al to 3 Al and 1 Zr; N to 1 Al; F to 1 Al (×2)", 0.2]], "structure_Å": "Al1 0.00 0.00 1.39; C2 -0.79 -2.57 2.53; H3 -0.92 -2.17 3.55; H4 -0.60 -3.66 2.60; H5 -1.73 -2.42 1.98; N6 0.32 -1.89 1.83; C7 1.57 -2.09 2.62; H8 2.41 -1.57 2.14; H9 1.82 -3.16 2.68; H10 1.45 -1.68 3.64; F11 -1.79 0.23 1.84; F12 0.80 0.89 2.58; Zr(s) 0.02 0.26 -1.50; Al(s) -0.46 2.72 -0.04; Al(s) -2.44 0.67 0.11; Al(s) 2.62 -0.26 -0.36; Al(s) 0.56 -2.38 -0.10"}, "run_times": ["a search for a fragment's poses with the learned potential PET-MAD (96 atoms): 750 s on 16 vCPUs (Intel Xeon).", "relaxations with a learned potential, and not DFT (96 atoms): 27 s on one shared H100.", "rev-vdW-DF2 relaxation of a slab, 6 runs (84 to 96 atoms): 34 to 140 s each on 16 vCPUs (AMD EPYC, Intel Xeon).", "rev-vdW-DF2 single point on a slab, with a search for lower electronic states, 4 runs (84 to 96 atoms): 63 to 272 s each on 16 vCPUs (AMD EPYC, Intel Xeon).", "r²SCAN+rVV10 single point on a slab, with a search for lower electronic states, 2 runs (84 to 96 atoms): 99 to 137 s each on 16 vCPUs (AMD EPYC).", "optB88-vdW single point on a slab, with a search for lower electronic states, 2 runs (84 to 96 atoms): 56 to 158 s each on 16 vCPUs (AMD EPYC, Intel Xeon).", "RPBE single point on a slab, with a search for lower electronic states, 2 runs (84 to 96 atoms): 30 to 31 s each on 16 vCPUs (AMD EPYC).", "rev-vdW-DF2 force constants of an adsorbate by finite differences in the DFT code, 2 runs (96 atoms): 504 to 709 s each on 16 vCPUs (AMD EPYC)."]}